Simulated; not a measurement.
{"step": "CH3C* + O* → CH2C* + OH*", "face": "Pt(111)", "about": "Part of a network of reactions for the thermal atomic layer deposition of Pt on itself. The slab was cut from the crystal at rev-vdW-DF2's lattice (a = 3.954 Å), and is 6.8 Å thick, with its lowest 50% of atoms held. In rev-vdW-DF2's tests of this slab with Cl, CO and an adatom, a finer k-mesh than the energies' moved an energy of adsorption by up to 0.02 eV (1.5%), a wider cell (where the site was the same) by 0.03 eV (1.7%), and more held layers by 0.04 eV (2.7%), where the percentages are of those energies' mean size.", "method": "Plane-wave PAW DFT in our DFT code. rev-vdW-DF2 made the structures and vibrations, from starts that learned potentials proposed, and r²SCAN+rVV10, optB88-vdW and RPBE are single points on those structures. optB88-vdW is close kin to rev-vdW-DF2, so their agreement shows little, and RPBE has no dispersion, so it binds large fragments too weakly. A star marks what is adsorbed. Each fragment is alone in its cell on a clean face, where a film that grows is crowded and rough. Energies are electronic, with no zero-point energy unless they say so. The slab is Pt76, with its lowest 38 atoms held, in a cell of 1.29 nm² by 22.5 Å, with a dipole correction. Its k-mesh is 2×2 shifted for structures and 3×3 shifted for energies, which are extrapolated from a Gaussian smearing of 0.2 eV. Each energy had a search for lower electronic states. rev-vdW-DF2's also tested for a magnet, and the other methods have spin only where it found one. Wavenumbers are with the slab held still, so by the reduced mass the stretch of a bond to one of its atoms is too low, by up to about half where that atom is much the lighter. Reactants and products are each at their lowest found, and apart, from runs that aren't among those timed here. Atoms count as bonded within 1.22 times the sum of their covalent radii plus 0.1 Å, and hollows of different stacking aren't told apart.", "search": "The learned potential PET-MAD began 18 scans and 40 guesses with the bonds half made, and refined the lowest, which it also tried at 24 other places. Another learned potential climbed from 32 copies of the lowest tops. DFT tried 2 of the lowest paths, and a lower one may exist. Moves between sites and conformers are taken to be faster than the step. One calculator jumped between all these structures, which is the likely cause of any warning on its trajectory's energy.", "known_errors": ["Against 15 barriers of small molecules on Ru, Rh, Ir and NiAl, derived from measurements (three are those of functionals that match molecular beams, one of them RPBE), the mean absolute error was 0.41 eV (46% of the mean size) in rev-vdW-DF2, 0.50 (55%) in r²SCAN+rVV10, 0.35 (39%) in optB88-vdW and 0.16 (18%) in RPBE. On average rev-vdW-DF2 put the 7 from the gas 0.56 eV (77%) too low, the 5 splittings on the surface 0.29 eV (31%) too low and the 3 recombinations 0.28 eV (22%) too high. In rev-vdW-DF2, 29 differences between them of over 0.2 eV (0.87 on average) were 58% off, and 86% had the right sign. So rev-vdW-DF2 missed our pass mark (0.2 eV and 25%, with differences under 50% off and 85% right in sign). RPBE met it. Trends between faces are barely tested. No measured case had a halogen, a precursor or a large ligand, or was on Mo or a silicide.", "A random 162 steps were searched again on PET-MAD alone, about three times as hard and from another seed. In rev-vdW-DF2 its top was over 0.1 eV lower (about 14% of a typical barrier) in 24, and that much higher in 11. Only 10 of the lower ones were converged saddles that lead to the products, and those were at most 0.5 eV lower.", "As a test of the program alone, VASP made r²SCAN+rVV10 single points on the same structures for 1099 steps of smaller fragments without spin. Its barriers differed from our DFT code's by a mean 0.004 eV (0.6% of their mean size), and by at most 0.03."], "outcome": "The top is a saddle that was converged on DFT's forces, with a negative curvature along its mode. DFT relaxations from its two sides gave the structures before and after it. Those could stop at 0.05 eV/Å, so either may be a shelf and no true minimum.", "top_above_the_reactants_eV": {"rev-vdW-DF2": 1.5, "r²SCAN+rVV10": 1.61, "optB88-vdW": 1.56, "RPBE": 1.64, "range": "0.14 eV, 9% of their mean size (0.11 eV without RPBE)"}, "reaction_energy_eV": {"rev-vdW-DF2": 0.38, "r²SCAN+rVV10": 0.32, "optB88-vdW": 0.43, "RPBE": 0.49, "range": "0.17 eV, 42% of their mean size (0.11 eV without RPBE)", "signs": "agree"}, "rates": {"about": "By transition-state theory, at kT/h over the highest in free energy of the top and the two sides, with no tunnelling, diffusion or count of equivalent paths. Where two fragments meet, a constant is per site, and is to be multiplied by both coverages. The adsorbate's atoms vibrate harmonically on a rigid slab, with imaginary modes and those under 50 cm⁻¹ raised to that, which understates the entropy of what is loosely bound.", "°C": [200, 300, 400], "forward": {"rev-vdW-DF2_zero_point_change_to_the_top_eV": -0.17, "rev-vdW-DF2_prefactor_over_the_top_at_300_°C_per_s": "5.4e+12", "log10_rate_constant_per_s": {"rev-vdW-DF2": [-1.5, 1.0, 2.8], "r²SCAN+rVV10": [-2.6, 0.1, 2.1], "optB88-vdW": [-2.1, 0.6, 2.4], "RPBE": [-2.9, -0.1, 1.8], "range": [1.4, 1.1, 1.0], "range_without_RPBE": [1.1, 0.9, 0.7]}}, "backward": {"rev-vdW-DF2_zero_point_change_to_the_top_eV": -0.17, "rev-vdW-DF2_prefactor_over_the_top_at_300_°C_per_s": "8.8e+12", "log10_rate_constant_per_s": {"rev-vdW-DF2": [2.7, 4.5, 5.8], "r²SCAN+rVV10": [1.1, 3.2, 4.7], "optB88-vdW": [2.7, 4.5, 5.8], "RPBE": [2.5, 4.3, 5.7], "range": [1.6, 1.3, 1.1], "range_without_RPBE": [1.6, 1.3, 1.1]}}}, "in_rev-vdW-DF2": {"apart": {"CH3C*": "C to 3 Pt", "O*": "O to 3 Pt", "CH2C*": "C to 3 Pt; C to 1 Pt", "OH*": "O to 2 Pt"}, "along_the_path": {"before": {"eV_against_the_top_on_the_structures_mesh": -1.3, "parting_C2–H4_Å": 1.1, "forming_H4–O6_Å": 2.81, "bonded": "C to 3 Pt; O to 3 Pt"}, "top": {"eV_against_the_top_on_the_structures_mesh": 0.0, "parting_C2–H4_Å": 1.51, "forming_H4–O6_Å": 1.17, "bonded": "C to 3 Pt; O to 3 Pt"}, "after": {"eV_against_the_top_on_the_structures_mesh": -0.78, "parting_C2–H4_Å": 3.14, "forming_H4–O6_Å": 0.98, "bonded": "C to 3 Pt; C to 1 Pt; O to 2 Pt"}}, "at_the_top": {"bonds_to_the_slab_Å": {"C1–Pt(s)": [2.0, 2.04, 2.08], "O6–Pt(s)": [2.09, 2.21, 2.28]}, "own_bonds_Å": {"C1–C2": 1.41, "C2–H3": 1.1, "C2–H5": 1.1, "H4–O6": 1.17}, "bader_charge_e": -0.64, "bader_charges_e": {"C1": -0.23, "C2": -0.13, "H3": 0.07, "H4": 0.43, "H5": 0.07, "O6": -0.85}, "work_function_eV": {"clean": 5.95, "with_it": 5.56}, "d_band_centre_of_the_bonded_atoms_when_clean_eV": -2.18, "largest_move_of_a_slab_atom_Å": 0.22, "wavenumbers_cm-1": "1261i 183 198 240 358 371 420 461 496 526 883 956 1128 1194 1306 1391 2985 3067", "structure_Å": "C1 0.00 0.00 1.26; C2 -0.41 0.17 2.60; H3 -0.07 1.07 3.13; H4 -1.78 0.63 2.15; H5 -0.54 -0.73 3.22; O6 -2.53 1.04 1.35; Pt(s) -0.58 -1.50 0.07; Pt(s) -0.82 1.43 -0.01; Pt(s) 1.72 0.23 0.20; Pt(s) -3.57 2.56 0.01; Pt(s) -3.24 -0.42 0.03"}}, "run_times": ["a search for a fragment's poses with the learned potential PET-MAD (81 atoms): 361 s on 16 vCPUs (Intel Xeon).", "a search for a step's saddles with the learned potential PET-MAD (82 atoms): 1,040 s on 16 vCPUs (AMD EPYC).", "rev-vdW-DF2 search for a saddle and its ends in our DFT code, with the learned potential PET-MAD choosing the steps (82 atoms): 1,085 s on 16 vCPUs (AMD EPYC).", "rev-vdW-DF2 relaxation of a slab in our DFT code (76 atoms): 85 s on 16 vCPUs (Intel Xeon).", "rev-vdW-DF2 single point on a slab in our DFT code, with a search for lower electronic states, 3 runs (76 to 82 atoms): 46 to 675 s each on 16 vCPUs (AMD EPYC, Intel Xeon).", "r²SCAN+rVV10 single point on a slab in our DFT code, with a search for lower electronic states, 2 runs (76 to 82 atoms): 208 to 334 s each on 16 vCPUs (AMD EPYC).", "optB88-vdW single point on a slab in our DFT code, with a search for lower electronic states, 2 runs (76 to 82 atoms): 71 to 229 s each on 16 vCPUs (AMD EPYC, Intel Xeon).", "RPBE single point on a slab in our DFT code, with a search for lower electronic states, 2 runs (76 to 82 atoms): 78 to 113 s each on 16 vCPUs (AMD EPYC).", "searches for saddles and their ends with a learned potential, and not DFT (82 atoms): 7 s on one shared H100.", "rev-vdW-DF2 force constants of an adsorbate by finite differences in our DFT code (82 atoms): 836 s on 16 vCPUs (AMD EPYC)."]}